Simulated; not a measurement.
{"formula": "Ca12Al14O33", "space_group": "I-4", "property": "Seebeck coefficient against doping and temperature", "of": {"carriers": "holes"}, "method": {"name": "Boltzmann equation at a constant relaxation time, on HSE06's bands with spin–orbit coupling, as our own script fitted them to its levels and r²SCAN's", "program": "The DFT code and BoltzTraP2 26.3.1", "known_error": "In our only tests with gaps over 1 eV in r²SCAN, on three oxides and TiCoSb, whose gaps reach 2.2 eV, it fell short of all 14 measured coefficients, typically by a third. Our checks add no k-points between the lines that a note describes, so a value can occasionally be off by several times what they show, above all where many bands cross near an edge, as in a supercell."}, "notes": ["Each mass is that of one parabolic band with as many holes and the same conductivity or Seebeck coefficient.", "The values without an axis are for grains of all orientations side by side.", "While one sign of carrier conducts, the coefficient depends on how the relaxation time changes with energy, and not on its length. The second set of values has scattering in proportion to the density of states, which in doped crystals missed measurements by more, nearly always falling short, and sometimes had the wrong sign.", "The highest power factor is sought among the dopings of 10¹⁷ to 10²¹ per cm³ that give the coefficient the carriers' own sign, and leave the Fermi level within 0.5 eV of the gap.", "Doping only moves the Fermi level in the static crystal's bands, which is crude at 10²¹ per cm³. Phonon drag and polarons are left out, and whether the crystal can be so doped or so heated isn't calculated.", "The remaining notes are on the crystal's structure and ground state.", "The gap in r²SCAN is typically 20 to 30% too narrow, by our tests."], "caution": "Some of these results are doubtful; see the notes after them.", "structure": {"cell": {"a": 12.002, "c": 11.903}, "sites": [["Ca", "4e", 0, 0, 0.3213], ["Ca", "4f", 0, 0.5, 0.5144], ["Ca", "8g", 0.1113, 0.2468, 0.1227], ["Ca", "8g", 0.1352, 0.7543, 0.6232], ["Al", "2a", 0, 0, 0], ["Al", "2c", 0, 0.5, 0.25], ["Al", "8g", 0.0165, 0.7692, 0.8567], ["Al", "8g", 0.0181, 0.7304, 0.3925], ["Al", "8g", 0.1259, 0.2504, 0.6256], ["O", "2b", 0, 0, 0.5], ["O", "8g", 0.0353, 0.192, 0.7232], ["O", "8g", 0.0373, 0.308, 0.5249], ["O", "8g", 0.058, 0.5972, 0.3411], ["O", "8g", 0.0594, 0.8932, 0.9207], ["O", "8g", 0.0675, 0.3181, 0.9364], ["O", "8g", 0.0691, 0.1938, 0.3068], ["O", "8g", 0.1473, 0.7114, 0.816], ["O", "8g", 0.1534, 0.7797, 0.4273]], "relaxed_in": "r²SCAN", "starting_structure": "a calculated one from the Alexandria database"}, "values": {"net_doping_per_cm3": [1e+18, 1e+19, 1e+20, 1e+21], "seebeck_coefficient_microvolt_per_K": {"300 K": [725, 526, 327, 112], "600 K": [728, 530, 330, 113], "900 K": [729, 530, 330, 113]}, "seebeck_coefficient_with_scattering_by_density_of_states_microvolt_per_K": {"300 K": [720, 522, 322, 108], "600 K": [726, 528, 328, 111], "900 K": [728, 529, 329, 112]}, "seebeck_coefficient_by_axis_microvolt_per_K": {"a": {"300 K": [725, 526, 326, 112], "600 K": [728, 530, 330, 113], "900 K": [729, 530, 330, 113]}, "c": {"300 K": [726, 528, 328, 113], "600 K": [729, 530, 330, 114], "900 K": [729, 531, 331, 114]}}, "conductivity_over_relaxation_time_1e18_per_ohm_m_s": {"300 K": [4.8e-05, 0.00048, 0.0047, 0.038], "600 K": [2.5e-05, 0.00025, 0.0024, 0.02], "900 K": [1.7e-05, 0.00017, 0.0016, 0.013]}, "conductivity_over_relaxation_time_by_axis_1e18_per_ohm_m_s": {"a": {"300 K": [5.7e-05, 0.00057, 0.0055, 0.044], "600 K": [2.9e-05, 0.00029, 0.0028, 0.023], "900 K": [1.9e-05, 0.00019, 0.0019, 0.015]}, "c": {"300 K": [3.2e-05, 0.00032, 0.0031, 0.025], "600 K": [1.6e-05, 0.00016, 0.0016, 0.013], "900 K": [1.1e-05, 0.00011, 0.0011, 0.0088]}}, "fermi_level_below_the_valence_band_top_eV": {"300 K": [-0.2, -0.14, -0.08, -0.02], "600 K": [-0.42, -0.3, -0.18, -0.05], "900 K": [-0.64, -0.46, -0.28, -0.08]}, "conductivity_mass_in_electron_masses": {"300 K": [580, 580, 600, 750], "600 K": [1100, 1100, 1200, 1400], "900 K": [1700, 1700, 1700, 2100]}, "seebeck_mass_in_electron_masses": {"300 K": [6.0, 6.0, 5.8, 4.1], "600 K": [3.1, 3.1, 3.0, 2.1], "900 K": [2.1, 2.1, 2.0, 1.4]}, "highest_power_factor_over_relaxation_time_1e10_W_per_m_K2_s": {"300 K": 0.072, "600 K": 0.038, "900 K": 0.026}, "doping_at_that_power_factor_per_cm3": {"300 K": 4e+20, "600 K": 4e+20, "900 K": 4e+20}, "seebeck_coefficient_at_that_power_factor_microvolt_per_K": {"300 K": 206, "600 K": 205, "900 K": 209}, "gap_of_these_bands_eV": 3.16}, "ground_state": {"method": "r²SCAN", "program": "dft", "energy_above_hull_meV_per_atom": 17, "magnetic_order": "none"}, "notes_on_the_results": {"notes": ["The holes are so heavy that they may hop rather than move in bands, which the calculation assumes.", "The bands are r²SCAN's, corrected by a fit to HSE06's own levels at 33 k-points. Near the edges the fit misses a point that is left out of it by about 1 meV, on average.", "The bands have a gap of 3.16 eV, against a gap of 2.25 eV in r²SCAN with spin–orbit coupling.", "Within 0.3 eV of their top, the valence bands have maxima at Γ (one valley) and at Γ (one valley, 0.02 eV lower).", "The sums count the calculated bands' states within 1.2 eV of the band edges, with BoltzTraP2's limit on the Fermi function's argument (fd._FD_XMAX) set to 60. For the second set, our script finds the mean squared velocity at each energy in bins of 0.005 meV, on up to eight randomly shifted k-meshes.", "BoltzTraP2 interpolated the bands from 218 k-points that symmetry leaves distinct, and misses further points near the edges by about 1 meV. The crystal's lattice planes lie up to 8.5 Å apart, so each k-point near a band edge was put on a line of 12 across the zone, at right angles to those planes. As a check, the sums were repeated with lines of half as many, with other random shifts. That changes the given tables of Seebeck coefficients and conductivities by 2% or less, with a coefficient's size taken as at least 86 μV/K and at most 500."]}, "run_times": {"this_property": ["r²SCAN+SOC single point with band energies, 5 runs (59 atoms, 16 k-points): from 68 s (bands at 18 k-points) to 3.9 min (bands at 24 k-points) on 16 vCPUs, summing to 13 min.", "Gaussian-process model of a hybrid's correction to the bands, 3 runs: 1 to 2 s each on 4 vCPUs (AMD EPYC), summing to 4 s.", "HSE06+SOC single point with band energies, 5 runs (59 atoms, 4 k-points, bands at 6 k-points, light settings): 5.7 to 14 min each on 32 vCPUs, summing to 58 min.", "r²SCAN+SOC single point with band energies, 4 runs (59 atoms, 16 k-points): from 4.3 min to 18 min (both of those: bands at 43 k-points) on 16 vCPUs (Intel Xeon), summing to 35 min.", "BoltzTraP2, band interpolation and Boltzmann transport, 2 runs (59 atoms, 12 bands): 9 s (128 irreducible k-points) and 10 s (218 irreducible k-points) on 4 vCPUs (AMD EPYC).", "BoltzTraP2, band interpolation and search for valleys (59 atoms, 12 bands, 51 irreducible k-points): 3 s on 4 vCPUs (AMD EPYC).", "Together these used 44 vCPU-hours."]}}